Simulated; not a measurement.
{"formula": "CoNb2O6", "space_group": "P4_2/mnm", "property": "magnetic ordering temperature, exchange couplings and magnons", "method": {"name": "r²SCAN+U (U = 2.3 eV on Co) fit to collinear orders' energies, with a classical Monte Carlo", "program": "The DFT code and UppASD 6.0.2", "known_error": "On oxides and fluorides with a U it was mostly too low, and came within a quarter of the measured ordering temperature for 7 of 9 in our first test but only 1 of 11 in a second, where it gave 0.1 to 2 times the measured one, and it was far too high for a ferromagnetic iodide."}, "notes": ["These values belong to the calculated collinear order, which may well not be the real one, and another order would have others.", "The couplings are from the energies of collinear orders, with the relaxed crystal held. 13 runs were made, in cells of up to 36 atoms. The k-meshes have 24 to 75 points.", "The model leaves out anisotropy, which can hold a collinear order against a small gain.", "The Curie–Weiss temperature is much rougher than an ordering temperature, and can have the wrong sign where couplings compete.", "A coupling's neighbours are the number of such pairs that an atom of its first site has, on average.", "With the same couplings, quantum spins S would have mean-field and Curie–Weiss temperatures (S + 1)/S times as large as these classical ones.", "With a U the couplings and magnons may still be too strong. Classical spins order too low, which can hide that in the temperature.", "The remaining notes are on the crystal's structure and ground state.", "In our tests on oxides, the gap in r²SCAN with a U missed measured ones by 0.5 eV on average, and was about as often too wide as too narrow.", "r²SCAN+U can choose the wrong magnetic order, or give one to a crystal that really has none."], "caution": "Some of these results are doubtful; see the notes after them.", "values": {"neel_temperature_K": 0.89, "mean_field_temperature_K": 13, "curie_weiss_temperature_K": -9.3, "model_keeps_the_order": false, "magnon_bandwidth_meV": null, "mean_spins_with_what_they_induce_μB": {"Co": 3.0}, "chief_couplings": [{"pair": "Co–Co", "distance_Å": 4.75, "neighbours": 4, "spins": "half opposed", "J_meV": 0.0}, {"pair": "Co–Co", "distance_Å": 5.67, "neighbours": 8, "spins": "half opposed", "J_meV": 0.1}, {"pair": "Co–Co", "distance_Å": 6.72, "neighbours": 2, "spins": "opposed", "J_meV": -1.61}, {"pair": "Co–Co", "distance_Å": 9.14, "neighbours": 2, "spins": "parallel", "J_meV": 0.0}]}, "measured": ["Measured on CoNb2O6 (Pbcn): Néel temperature 2.95 K (into an incommensurate spin-density wave)."], "structure": {"cell": {"a": 4.753, "c": 9.141}, "sites": [["Co", "2a", 0, 0, 0], ["Nb", "4e", 0, 0, 0.331], ["O", "4f", 0.311, 0.311, 0], ["O", "8j", 0.2958, 0.2958, 0.324]], "relaxed_in": "r²SCAN+U (U = 2.3 eV on Co)", "starting_structure": "a calculated one from the Materials Project"}, "ground_state": {"method": "r²SCAN+U", "program": "dft", "energy_above_hull_meV_per_atom": 24, "magnetic_order": "antiferromagnetic"}, "notes_on_the_results": {"notes": ["They are fitted to E = −Σ J e·e over pairs of unit vectors, so a positive J favours parallel spins. There are 4 couplings, out to 9.1 Å, which take in those of longer bonds. The fit has no separate term for 2 bonds within that reach, the shortest at 6.72 Å, so their couplings are either missing or taken in by others. The fit misses the energies by 0.00 meV per spin, where those energies span 3.6 meV per spin.", "All of one atom's couplings add up to: Co +3.21 meV. In such a sum each counts as positive where it favours this order. In the model, parallel spins lie 2.8 meV per spin above this order, with the structure held.", "Cooled in UppASD, the model ends in a spiral or canted state, 0.01 meV per spin below this order. That gain is 0.8% of the cooled state's energy. In that state the Co–Co pairs at 5.67 Å that are opposed in this order have a mean cosine of +0.06, and the Co–Co pairs at 5.67 Å that are parallel in this order have a mean cosine of +0.06.", "In a classical Monte Carlo (UppASD) the cooled state orders at 0.89 K, against 13 K in mean field. That state isn't the collinear order that was calculated, but is nearly level with it and has no net moment either, so its temperatures are taken for the crystal's. In one direction its order has next to no stiffness, since its layers or chains are hardly coupled or since couplings cancel, and a lone layer or chain of such spins never quite orders. So the Monte Carlo's figure is only an estimate: the temperature at which the order spreads across the finite sample that was simulated, or across one of its layers. Whether and where the real crystal orders would depend on its anisotropy and on quantum fluctuations, which are left out.", "The remaining notes are on the crystal's structure and ground state.", "The crystal lies 24 meV per atom above another structure of this formula, a measured one (COD 8103680) in space group Pbcn."]}, "run_times": {"this_property": ["r²SCAN+U single point, 10 runs (spin-polarised): from 15 s (18 atoms, 75 k-points) to 52 s (36 atoms, 24 k-points) on 4 vCPUs (AMD EPYC), summing to 5.7 min.", "r²SCAN+U single point, 3 runs (36 atoms, spin-polarised): from 17 s (24 k-points) to 19 s (36 k-points) on 16 vCPUs, summing to 53 s.", "UppASD, classical Heisenberg Monte Carlo temperature scan with the model's ground state (4 spins and 32 couplings per cell, supercells of some thousands of spins): 38 s on 16 vCPUs (Intel Xeon).", "Together these used 47 vCPU-minutes."]}}